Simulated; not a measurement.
{"formula": "BaIr6Ga12", "space_group": "R-3m", "property": "Mössbauer parameters", "of": {"nucleus": "193Ir"}, "method": {"name": "r²SCAN", "program": "dft", "known_error": "These runs use's own PAW data, which differ from the ground state's."}, "notes": ["Spin–orbit coupling is left out, which can move the gradients at and beside Ir. In our tests it moved some heavy elements' by next to nothing, and Bi's in Bi₂Se₃ by over half.", "Where the asymmetry is near 1, the signs and Vzz's axis say little."], "structure": {"cell": {"a": 11.491, "c": 8.609}, "sites": [["Ba", "3a", 0, 0, 0], ["Ir", "18h", 0.1366, 0.8634, 0.5928], ["Ga", "18g", 0.3823, 0, 0.5], ["Ga", "18h", 0.096, 0.904, 0.3183]], "relaxed_in": "r²SCAN", "starting_structure": "a calculated one from the Alexandria database"}, "values": {"sites": {"Ir": {"isomer_shift_mm_per_s": -0.13, "quadrupole_splitting_mm_per_s": -1.61, "Vzz_1e21_V_per_m2": -9.4, "asymmetry": 0.84, "Vzz_axis": "at 13° to its shortest bond (to Ga)"}}}, "ground_state": {"method": "r²SCAN", "program": "dft", "energy_above_hull_meV_per_atom": 1, "magnetic_order": "none"}, "notes_on_the_results": {"notes": ["The parameters are for atoms at rest. Velocities are for the γ ray of 73 keV. The splitting has the sign of eQVzz, for the ground level's tabulated quadrupole moment Q of +751 mb (Stone, IAEA, INDC(NDS)-0833, 2021).", "At Ir, a coarser mesh of k-points changes the quadrupole splitting by 0.10 mm/s.", "By Löwdin's projections in the DFT code, Ir's d orbitals hold 8.15 electrons, and dxy + dx²−y² − (dxz + dyz)/2 − dz² is +0.05, with z along the axis of Vzz. These counts move charge from anions to cations, so they compare only between sites with like neighbours, and to about 0.03 electron. A positive imbalance makes Vzz more positive, but uneven p orbitals, which aren't counted, often outweigh it.", "The isomer shift is against Ir metal, from the density at the nucleus by a straight line that is fitted to the measured shifts of 7 sites. So few sites make the known error itself unsure, and five of them are complex ions, which we calculated in salts of our own choice."]}, "run_times": {"this_property": ["r²SCAN single point with electric field gradients (19 atoms, 9×9×9 k-mesh): 72 s on 4 vCPUs (Intel Xeon).", "r²SCAN single point with electric field gradients on a coarser k-mesh as a check (19 atoms, 7×7×7 k-mesh): 84 s on 4 vCPUs (Intel Xeon).", "r²SCAN single point (19 atoms, 7×7×7 k-mesh): 22 s on 16 vCPUs (AMD EPYC).", "Together these used 16 vCPU-minutes."]}}